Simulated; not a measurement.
{"formula": "Pb3SnTe4", "space_group": "Pmn2_1", "property": "second-order optical susceptibility", "method": {"name": "r²SCAN perturbation theory to third order, for the electrons at low frequency with the ions held, on the structure from r²SCAN+rVV10", "program": "The DFT code, with our own scripts for the figures over directions", "known_error": "In our tests on CdTe, ZnGeP₂, GaAs and ZnO, whose gaps in r²SCAN are under 1.5 eV, the largest entries were 1.2, 1.2, 1.35 and 3.2 times those measured with infrared light (ZnO's by Zu et al., arXiv:2304.14532), and a smaller entry was far rougher."}, "notes": ["The response has local fields but no excitons, and keeps r²SCAN's own gap, which is about 1.0 eV on its k-mesh, though a mesh can miss the band edges.", "d is half of χ⁽²⁾, in Voigt's notation with x, y and z along a, b and c. Symmetry, and Kleinman's at low frequency, gives the entries that aren't listed, and all change sign in the inverted crystal.", "A powder's d is Kurtz and Perry's root mean square over orientations, which ignores phase matching. The largest d is a size, without its sign.", "If spin–orbit coupling, which this response leaves out, makes the real gap narrower than r²SCAN's is without it, the electrons' response is probably larger, and if it closes or inverts the gap these values don't hold.", "Where a cation has a lone pair, as Pb, Bi and Sn can, r²SCAN can greatly overstate the polar distortion, as it did in PbTiO₃ and Sn₂P₂S₆.", "The tests that give the known error had no compound of Pb.", "The remaining notes are on the crystal's structure and ground state.", "The ground state's two gaps alone don't show whether spin–orbit coupling has inverted the bands.", "Without spin–orbit coupling, the gap in r²SCAN+rVV10 of a compound of Pb, Bi or Po can be far wider than the real one, as it is in PbTe and Bi₂Te₃.", "With spin–orbit coupling a gap in r²SCAN+rVV10 is usually too narrow, unless the bands are inverted, so it needn't be nearer the real one than the gap without."], "caution": "Some of these results are doubtful; see the notes after them.", "values": {"powder_d_pm_per_V": 177, "largest_d_with_pump_and_harmonic_polarised_alike_pm_per_V": 419, "light_polarised_for_that_d": "along c", "d_pm_per_V": {"d33": -419, "d32": 12.6, "d31": -2.37}, "refractive_indices_for_light_polarised": {"along a": 3.093, "along b": 3.617, "along c": 4.555}, "miller_ratio_pm_per_V": 0.072}, "structure": {"cell": {"a": 8.939, "b": 10.896, "c": 6.515}, "sites": [["Pb", "2a", 0, 0.1804, 0], ["Pb", "4b", 0.2262, 0.6602, 0.0023], ["Sn", "2a", 0, 0.8448, 0.514], ["Te", "2a", 0, 0.1789, 0.4941], ["Te", "2a", 0, 0.8781, 0.9784], ["Te", "4b", 0.2256, 0.6465, 0.493]], "relaxed_in": "r²SCAN+rVV10", "starting_structure": "a calculated one from the Alexandria database"}, "ground_state": {"method": "r²SCAN+rVV10", "program": "dft", "energy_above_hull_meV_per_atom": 155, "magnetic_order": "none"}, "notes_on_the_results": {"notes": ["Miller's ratio is the powder's d over the cube of the mean linear susceptibility. The run bounds its own numerical error at 0.04 pm/V in an entry of d.", "A polar vibration, at 16i cm⁻¹, is too near zero to tell whether the crystal would distort.", "The remaining notes are on the crystal's structure and ground state.", "Another structure of this formula, one from the Materials Project in space group P4/mmm, lies 151 meV per atom below the crystal."]}, "run_times": {"this_property": ["r²SCAN DFPT Raman tensors and χ⁽²⁾ with their ground state (16 atoms, 36 k-points, 1,120-point k-mesh for the density and further k-points of its own for the field's response): 74 min on 32 vCPUs (Intel Xeon)."]}}